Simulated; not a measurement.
{"film": "amorphous In–Hf oxide (In:Hf = 5:1)", "atoms_in_a_cell": {"In": 50, "Hf": 10, "O": 95}, "method": "Plane-wave PAW calculations in our DFT code, on periodic amorphous cells of 52 to 72 metal atoms, which a learned potential quenched and r²SCAN relaxed. The other methods are single points there, and the nuclei are at rest. DD-PBE0 has 1/ε∞ of exact exchange, and HISS is a double range-separated hybrid. DD-RSH-CAM has Thomas and Fermi's range here, counting any filled outer d shells, which isn't fitted to ε(q) as the published method's is. In the gaps that share is 0.243 and that range 1.26 Å⁻¹, while for ε∞ DD-PBE0's share is 1.11 over r²SCAN's ε∞ of the cell. The structures are from the one k-point (¼, ¼, ¼), and the levels and masses from a 2×2×2 mesh that includes Γ. Permittivities are by perturbation theory, with the field on a shifted 2×2×2 mesh in r²SCAN, and at that one k-point in DD-PBE0, which lowered a hybrid's ε∞ by 1% in a cell of InGaZnO₄. The middle of the smooth cutoff is at 540 eV, or 510 in the hybrids and 570 in TASK, and the ageing's trials were at 330.", "film's_making": "The film is modelled by 6 cubic and periodic cells of 155 atoms, with no surface and no hydrogen of their own. They're fully oxidised (In at +3, Hf at +4), so no cation dopes them, and they have no carriers. A learned potential cooled each from a melt, at 30 K/ps from 1,900 to 700 K, at no pressure. Its cations began mixed at random, and cells so small can't show whether they would separate. 5 more of this film's cells were dropped for beginning to crystallise. r²SCAN relaxed the cells to zero pressure, though a cube keeps a shear stress, mostly of 1 to 2 GPa, and aged them: it put a vacancy (neutral, and +2) or a proton at each O, or a hydride beside each metal atom, relaxed, undid that and relaxed again, and kept forms that were over 0.04 eV lower with no O–O or metal–metal bond. A wider search can still find lower ones. A sputtered or ALD film isn't made so, and its structure may differ.", "definitions": "The gap is from the highest filled level to the lowest empty one. The former is a localised tail state, so it isn't a Tauc gap. An edge's zero is the electrostatic potential within 0.5 Å of the O nuclei, less the free atom's, as a mean. It depends on the PAW datasets, so only changes between films in one method mean anything. Those aren't band offsets, since the zero moves with O's neighbours, as a core level does. The mass is the mean of three at the conduction band's minimum, with no carriers. The ions' part is harmonic and at fixed strain, and one soft mode can raise it greatly, so a film's is its cells' median. A metal atom is bonded to each O within 2.65 Å for In and 2.75 Å for Hf. The number of atoms that a state is spread over is the inverse of the sum of their shares' squares. Bragg strength is the mean of the three largest |⟨exp(ik·r)⟩|², and crystal-like atoms are counted by Steinhardt's q₆, each for the more ordered of the cations and the anions. A cell that passed 0.35 or 25% was dropped.", "known_errors": "The following tests are of the same methods in amorphous In–Ga–Zn oxides, and not in this film. In one cell of InGaZnO₄, Γ alone gave gaps within 0.05 eV (1.1%) of this mesh's in r²SCAN, TASK, HSE06, PBE0, DD-RSH-CAM and G₀W₀, and finer meshes raised r²SCAN's ε∞ by 0.4%. G₀W₀'s gap there, at Γ, was 21% wider from HSE06 than from r²SCAN. Before any ageing, eight cells of InGaZnO₄ that were three times as large had mean gaps at Γ 11 ± 4% narrower in r²SCAN and 7 ± 2% in HSE06 than eight of 168 atoms (with standard errors). So the gap isn't converged in size, probably since a larger cell holds a deeper tail state. In r²SCAN those cells were 1.3 ± 0.8% denser, and their mean bonds 0.1 to 0.2% longer. For ten cells drawn at random across the films, r²SCAN in VASP (at 600 eV, with its own PAW datasets) gave gaps at Γ 1.2 to 2.7% narrower than our DFT code's, and pressures of 0.8 to 1.1 GPa, which our DFT code's stiffnesses turn into 0.8 to 1.2% more volume. With harder datasets, at 750 eV and Γ alone, one of them had −0.6 GPa.", "lab_check": "Measured amorphous oxides with Sn, Si or Mg were compared with the nearest of our films, or with a mean of two. Films with W, Al, Hf or any other added cation weren't checked, nor were any masses, edges or permittivities. Four densities, of In–Si and In–Sn oxides, were 7.2% off in r²SCAN (root mean square), and their changes by 60% of the measured ones, which misses our bars of 5 and 50%. In–Si's three were 5 to 9% too high and In–Sn's 4% too low, but they were measured in different ways. With no bar set, ours were 16 and 21% denser than an ALD Sn–Zn oxide and SnO₂ from solution. The peaks of nine In–O, Sn–O and Zn–O bond lengths were 0.8% off (root mean square), within our bar of 2%. Against six measured gaps of oxides with Sn or Mg, HSE06's were 17 to 45% too narrow (31% on average), which misses our bar of 15%, r²SCAN's 63% and TASK's 36%, while DD-RSH-CAM's were on average 18% too wide. HISS's and DD-PBE0's were 12 and 15% off, either way (root mean squares). No method gave the changes from film to film better than guessing none, though the papers' ways of reading a gap differ by about as much as their films do. A measured gap is an extrapolated onset, which leaves out the tail states that set these.", "cell": 6, "structure_in_r²SCAN": {"cube's_side_Å": 12.5342, "positions_Å": ["In 2.461 1.820 8.169", "In 3.617 10.979 3.218", "In 8.813 1.524 1.907", "In 7.178 2.756 4.836", "In 6.720 8.666 3.303", "In 5.304 3.663 8.284", "In 1.589 5.024 0.595", "In 8.534 3.490 8.003", "In 9.885 9.107 3.383", "In 3.841 9.590 9.284", "In 2.408 1.721 2.496", "In 7.682 1.465 10.511", "In 5.627 9.271 6.541", "In 6.920 11.959 3.941", "In 9.938 12.442 8.514", "In 6.399 0.322 7.094", "In 4.396 0.181 10.095", "In 4.210 6.947 1.858", "In 11.829 2.287 2.665", "In 2.907 11.555 6.568", "In 4.321 3.208 11.387", "In 11.157 5.956 1.967", "In 0.762 7.816 8.784", "In 5.191 5.522 5.042", "In 10.495 6.159 8.065", "In 5.224 3.897 2.139", "In 7.751 4.545 11.627", "In 11.855 7.127 5.274", "In 1.810 4.827 3.589", "In 3.086 8.118 5.168", "In 11.953 9.979 6.493", "In 1.933 4.599 6.541", "In 5.173 6.307 11.226", "In 5.467 0.687 0.807", "In 8.701 10.213 6.265", "In 10.725 12.218 11.719", "In 4.004 6.601 8.341", "In 8.090 7.705 0.244", "In 2.288 11.313 0.130", "In 10.739 4.124 5.435", "In 9.807 0.962 5.516", "In 2.117 8.131 11.764", "In 7.568 7.395 9.124", "In 11.726 2.533 8.715", "In 1.310 4.761 9.853", "In 1.138 1.691 11.550", "In 8.229 10.935 0.563", "In 11.524 9.262 0.199", "In 8.147 6.666 5.902", "In 0.944 11.388 9.536", "Hf 11.281 6.384 11.184", "Hf 5.274 9.986 0.426", "Hf 6.850 10.729 10.146", "Hf 12.464 11.825 2.192", "Hf 8.054 5.295 2.951", "Hf 10.657 3.303 12.024", "Hf 0.159 0.546 5.515", "Hf 10.205 9.473 9.783", "Hf 0.886 8.523 2.753", "Hf 3.973 1.891 5.265", "O 8.628 2.690 12.011", "O 0.978 11.252 5.882", "O 10.285 3.011 1.490", "O 10.866 0.439 2.323", "O 0.260 5.079 5.239", "O 7.604 8.389 6.911", "O 4.771 10.609 10.880", "O 11.417 7.585 3.235", "O 7.066 0.253 2.012", "O 2.992 11.503 8.697", "O 8.194 9.391 9.476", "O 1.781 10.193 11.007", "O 10.668 4.065 7.686", "O 10.414 7.390 0.309", "O 3.537 0.469 3.828", "O 0.964 8.397 4.878", "O 2.844 0.455 11.418", "O 3.041 5.903 5.128", "O 1.337 0.551 1.060", "O 9.849 10.090 11.751", "O 5.439 7.597 9.538", "O 7.325 5.003 4.970", "O 11.345 11.466 9.873", "O 11.733 4.932 0.252", "O 5.668 10.410 2.741", "O 11.508 2.292 4.754", "O 3.761 8.423 7.214", "O 4.177 2.279 1.338", "O 2.444 2.977 4.318", "O 3.587 3.278 6.881", "O 0.890 1.006 9.461", "O 8.573 12.407 6.898", "O 8.270 7.298 3.755", "O 8.533 9.217 1.700", "O 5.958 1.021 4.993", "O 5.904 8.126 1.325", "O 0.703 0.677 3.564", "O 10.003 4.920 3.410", "O 0.672 9.829 8.201", "O 12.148 6.034 9.354", "O 2.672 7.932 9.741", "O 2.924 8.105 3.026", "O 11.879 8.469 10.644", "O 9.850 4.931 10.978", "O 12.320 11.243 0.204", "O 2.017 5.986 8.121", "O 3.286 4.981 2.027", "O 5.674 4.494 12.446", "O 8.247 5.755 1.038", "O 11.634 1.509 11.979", "O 11.616 9.946 2.422", "O 5.348 5.521 7.159", "O 2.237 3.568 11.601", "O 5.721 10.175 8.476", "O 6.480 11.656 12.204", "O 6.322 0.147 9.248", "O 6.702 2.543 7.159", "O 0.980 3.339 1.997", "O 5.694 1.607 11.493", "O 5.105 3.442 4.377", "O 10.155 6.092 5.914", "O 0.979 6.212 11.457", "O 4.297 0.590 6.935", "O 7.300 6.541 11.122", "O 0.742 8.346 0.772", "O 7.132 3.520 9.703", "O 3.530 6.613 12.416", "O 8.221 10.220 4.144", "O 7.368 3.361 2.631", "O 8.320 5.767 7.929", "O 8.581 11.996 10.181", "O 11.093 11.832 5.241", "O 3.749 10.214 5.194", "O 5.791 5.806 2.894", "O 12.235 3.462 10.547", "O 4.296 4.902 9.853", "O 11.436 1.009 7.253", "O 0.807 6.185 2.323", "O 9.562 1.924 9.225", "O 1.084 3.443 8.131", "O 8.465 1.067 3.988", "O 1.942 1.103 6.298", "O 10.195 10.316 7.853", "O 1.653 10.528 2.521", "O 9.798 7.419 9.692", "O 9.027 2.937 5.927", "O 9.103 0.193 0.282", "O 11.855 7.713 7.285", "O 4.049 2.212 9.441", "O 3.460 9.295 0.393", "O 6.575 11.023 5.939", "O 4.101 11.677 1.182", "O 7.026 9.345 11.863", "O 5.427 7.834 4.892", "O 10.401 9.027 5.412"], "greatest_shear_stress_from_being_held_cubic_GPa": 1.5}, "network_in_r²SCAN": {"percent_of_atoms_by_their_number_of_bonds": {"In": {"5": 22, "6": 72, "7": 6}, "Hf": {"6": 50, "7": 50}, "O": {"3": 24, "4": 76}}, "bonds'_quartiles_Å": {"In–O": [2.121, 2.179, 2.254], "Hf–O": [2.074, 2.134, 2.209]}, "percent_of_linked_polyhedra_that_share": {"a corner": 64, "an edge": 34, "a face": 2}, "radius_of_a_cell's_widest_void_to_the_nuclei_Å": 2.2, "Bragg_strength": 0.24, "percent_of_crystal-like_atoms": 7, "mean_Bader_charges_e": {"In": 1.94, "Hf": 2.69, "O": -1.3}}, "edge_states_in_HSE06": {"highest_filled": {"atoms_that_it_is_spread_over": 13, "percent_on": {"In": 4, "Hf": 2, "O": 94}}, "lowest_empty": {"atoms_that_it_is_spread_over": 137, "percent_on": {"In": 42, "Hf": 2, "O": 55}}}, "warnings_on_these_values": ["permittivities: soft_polar_mode", "DD-PBE0's ε∞: coarse_field_mesh"], "values": {"gap, in eV": {"r²SCAN": 1.57, "TASK": 2.46, "HSE06": 2.51, "HISS": 3.43, "DD-PBE0": 3.14, "DD-RSH-CAM": 3.85}, "valence edge against a reference at the O atoms, in eV": {"r²SCAN": -10.51, "TASK": -11.06, "HSE06": -11.21, "HISS": -12.25, "DD-PBE0": -11.57, "DD-RSH-CAM": -12.32}, "conduction edge against a reference at the O atoms, in eV": {"r²SCAN": -8.94, "TASK": -8.6, "HSE06": -8.7, "HISS": -8.83, "DD-PBE0": -8.43, "DD-RSH-CAM": -8.47}, "electron's effective mass, in m₀": {"r²SCAN": 0.241, "TASK": 0.287, "HSE06": 0.256}, "optical permittivity ε∞": {"r²SCAN": 4.58, "DD-PBE0": 4.2}, "ions' part of the static permittivity": {"r²SCAN": 13.1}, "density, in g/cm³": {"r²SCAN": 7.63}, "mean In–O bond, in Å": {"r²SCAN": 2.204}, "mean Hf–O bond, in Å": {"r²SCAN": 2.146}, "mean number of bonds of In": {"r²SCAN": 5.84}, "mean number of bonds of Hf": {"r²SCAN": 6.5}, "mean number of bonds of O": {"r²SCAN": 3.76}}, "ageing_in_r²SCAN": {"trials": 638, "distinct_lower_forms_found,_summed_over_their_rounds": 3, "lower_forms_taken": 1, "each_cell's_fall_in_energy_eV": [0.19], "like_trials_afterwards_at_random_sites": 24, "falls_of_over_0.04_eV_in_those": []}, "note_on_the_runs": "A run of the ageing, or of its test, holds up to about 50 relaxations, of which only the longest gives the steps and atoms below. A figure in a warning there is one run's.", "run_times": ["anneals by molecular dynamics, and relaxations with a learned potential, and not DFT, 7 runs (155 atoms): 139 to 422 s each on one shared H100.", "r²SCAN relaxation of the atoms and the volume, in our DFT code, 2 runs (155 atoms): 54 to 91 s each on 16 vCPUs (Intel Xeon).", "rough r²SCAN relaxations that age the cell, in our DFT code, 213 runs (154 to 156 atoms): 215 to 2,439 s each on 8 vCPUs (AMD EPYC, Intel Xeon).", "r²SCAN relaxations of the ageing's lower forms, in our DFT code (155 atoms): 214 s on 16 vCPUs (Intel Xeon).", "permittivities by perturbation theory, in r²SCAN and then DD-PBE0, in our DFT code (155 atoms): 87 s on one H100.", "single points in r²SCAN, TASK, HSE06, HISS, DD-PBE0, DD-RSH-CAM, with the search for lower states, in our DFT code (155 atoms): 201 s on one H100.", "effective masses by perturbation theory, in r²SCAN, TASK and HSE06, in our DFT code (155 atoms): 29 s on one H100.", "r²SCAN relaxations that test the cell's ageing, in our DFT code (156 atoms): 3,363 s on 16 vCPUs (Intel Xeon)."]}